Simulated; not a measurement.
{"formula": "Sr2Mg12Zn7", "space_group": "P-6", "property": "relaxed structure and formation energy", "method": {"name": "r²SCAN", "program": "dft", "known_error": "On alloys and other crystals with few anions or none in our tests, it missed measured formation enthalpies by 0.05 eV per atom and volumes by 1.5% on average. Its competing phases and elements may have used any of our builds. Put on one zero, their energies agreed within 0.13 meV per atom in nine of ten, but about one magnetic run in fifty ended in another state."}, "notes": ["A learned potential took the relaxation's first steps, and DFT finished it. No distortion of lower symmetry was looked for, except any that an order of spins or orbitals brings, so the crystal may be unstable against one.", "The hull is built from a list of measured and predicted phases of these elements, in the same method. Most of those were relaxed by a learned potential and then loosely by DFT, which in a few left the potential's cell as it was.", "The states at the Fermi level are averaged over about 0.1 eV.", "A label such as Sr1 counts that element's sites, in the structure's order.", "The formation energy is relative to fcc Sr (ferromagnetic in r²SCAN, unlike the real metal; the moments lower that metal by about 8 meV per Sr atom), hcp Mg and hcp Zn.", "Our list of phases has no other structure of this formula, so none was compared."], "values": {"formation_energy_eV_per_atom": -0.111, "energy_above_hull_meV_per_atom": 23, "cohesive_energy_eV_per_atom": 1.75, "band_gap_eV": 0.0, "states_at_fermi_level_per_eV_per_atom": 0.41, "unenhanced_sommerfeld_coefficient_mJ_per_K2_per_mol_of_atoms": 0.97, "density_g_per_cm3": 3.33, "volume_Å3_per_atom": 21.98, "magnetic_order": "none", "dimensions_of_bonding": 3, "is_polar": false, "nearest_neighbours_Å": {"Mg–Zn": 2.7, "Sr–Zn": 3.35}, "neighbours": {"Sr1": "6 Zn at 3.35 Å and 12 Mg (6 at 3.66, 3 at 3.77 and 3 at 3.85 Å)", "Sr2": "6 Zn at 3.40 Å and 9 Mg (6 at 3.63 and 3 at 3.83 Å)", "Mg1 and Mg3": "4 Zn at 2.73 to 2.88 Å, 5 Mg at 3.06 to 3.42 Å and 3 Sr at 3.63 to 3.85 Å", "Mg2": "4 Zn (1 at 2.70, 2 at 2.76 and 1 at 2.81 Å), 7 Mg at 3.06 to 3.26 Å and 1 Sr at 3.77 Å", "Mg4": "5 Zn (1 at 2.97, 2 at 2.99 and 2 at 3.00 Å) and 7 Mg at 3.23 to 3.42 Å", "Zn1": "9 Mg (3 at 2.70 and 6 at 3.00 Å) [tricapped trigonal prism]", "Zn2": "7 Mg at 2.73 to 2.99 Å and 2 Sr at 3.40 Å", "Zn3": "7 Mg at 2.76 to 2.97 Å and 2 Sr at 3.35 Å"}, "lowest_mixture_of_other_formulas": [{"formula": "SrMg9Zn2", "space_group": "I4_1/amd", "share_of_atoms": 0.692, "formation_energy_eV_per_atom": -0.096, "structure_is_from": "Alexandria"}, {"formula": "SrMgZn5", "space_group": "Pnma", "share_of_atoms": 0.263, "formation_energy_eV_per_atom": -0.232, "structure_is_by_analogy": true}, {"formula": "MgZn2", "space_group": "P6_3/mmc", "share_of_atoms": 0.045, "formation_energy_eV_per_atom": -0.165, "structure_is_from": "the Materials Project"}], "energy_above_that_mixture_meV_per_atom": 23}, "structure": {"cell": {"a": 11.196, "c": 4.252}, "sites": [["Sr", "1a", 0, 0, 0], ["Sr", "1d", "1/3", "2/3", 0.5], ["Mg", "3j", 0.0987, 0.3828, 0], ["Mg", "3j", 0.3885, 0.2112, 0], ["Mg", "3k", 0.0486, 0.7617, 0.5], ["Mg", "3k", 0.5434, 0.115, 0.5], ["Zn", "1e", "2/3", "1/3", 0], ["Zn", "3j", 0.0746, 0.6138, 0], ["Zn", "3k", 0.2491, 0.0399, 0.5]], "relaxed_in": "r²SCAN", "before_relaxation": {"source": "a calculated one from the Alexandria database", "space_group": "P-6", "cell": {"a": 11.325, "c": 4.245}, "sites": [["Sr", "1a", 0, 0, 0], ["Sr", "1d", "1/3", "2/3", 0.5], ["Mg", "3j", 0.0983, 0.3835, 0], ["Mg", "3j", 0.3893, 0.2133, 0], ["Mg", "3k", 0.0495, 0.7644, 0.5], ["Mg", "3k", 0.5395, 0.1109, 0.5], ["Zn", "1e", "2/3", "1/3", 0], ["Zn", "3j", 0.0769, 0.6154, 0], ["Zn", "3k", 0.2489, 0.0413, 0.5]]}}, "notes_on_the_results": {"notes": ["The relaxed crystal is itself among the listed phases, one from Alexandria.", "No lower state came from starting with parallel spins."]}, "run_times": {"relaxation_and_ground_state": ["The learned potential PET-MAD, first guess at the structure, which DFT may not use (21 atoms): 12 s on 4 vCPUs (AMD EPYC).", "r²SCAN single point (21 atoms, 24 k-points, spin-polarised): 52 s on 4 vCPUs (AMD EPYC).", "r²SCAN single point, 4 runs (21 atoms): from 10 s (128 k-points, light settings) to 18 s (300 k-points) on 16 vCPUs (AMD EPYC), summing to 53 s.", "r²SCAN relaxation, 3 runs (21 atoms): from 15 s (144 k-points, 2 steps) to 2.1 min (300 k-points, 13 steps) on 16 vCPUs (AMD EPYC), summing to 2.9 min.", "r²SCAN single point with band energies (21 atoms, 144 k-points, bands at 72 k-points): 33 s on 16 vCPUs (AMD EPYC).", "Together these used 73 vCPU-minutes."]}}